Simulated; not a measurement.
{"formula": "CrNi5Ir6", "space_group": "C2/m", "property": "Bader charges", "method": {"name": "r²SCAN, with Bader's analysis of the density", "program": "our DFT code", "known_error": "In our tests on over 100 crystals, our DFT code's and VASP's mean charges of an element differed by 0.01 e in the median, and by about 0.3 e at most, in perchlorates, where our DFT code's match a calculation with all the electrons."}, "notes": ["Sites are numbered by element in the order of the structure's list, and are given only where an element's atoms differ by 0.05 e or more.", "A Bader charge is not an oxidation state: in a salt it's usually smaller, and in an alloy it also counts how the atoms share the space.", "Our own script averages the atoms' charges, and gives any maximum of the density on a bond between two like atoms of a non-metal or metalloid to those atoms.", "Electrons between the atoms, as in an electride, count as an atom's unless the density has a maximum there.", "The values leave out spin–orbit coupling.", "The remaining notes are on the crystal's structure and ground state.", "r²SCAN puts the magnetic metals Cr, Fe and Co too low in energy beside many of their compounds, so one that has been made can seem unstable, most of all where that element is among its competing phases.", "r²SCAN can give a metal moments that are too large, or that the real one lacks, and can choose the wrong order."], "caution": "The crystal's structure or ground state is in some doubt; see the notes after the results.", "structure": {"cell": {"a": 12.795, "b": 5.326, "c": 4.441, "beta": 93.02}, "sites": [["Cr", "2a", 0, 0, 0], ["Ni", "2b", 0, 0.5, 0], ["Ni", "4i", 0.1629, 0, 0.6687], ["Ni", "4i", 0.3338, 0, 0.3326], ["Ir", "4h", 0, 0.2521, 0.5], ["Ir", "8j", 0.1673, 0.2507, 0.1675]], "relaxed_in": "r²SCAN", "starting_structure": "a calculated one from the Alexandria database"}, "values": {"mean_charges_e": {"Cr": 1.08, "Ni": 0.28, "Ir": -0.41}, "charges_of_unlike_sites_e": {"Ir1": -0.45, "Ir2": -0.39}, "mean_basin_volumes_Å3": {"Cr": 8.7, "Ni": 9.6, "Ir": 15.7}}, "ground_state": {"method": "r²SCAN", "program": "our DFT code", "energy_above_hull_meV_per_atom": 92, "magnetic_order": "ferrimagnetic", "kind_of_order_is_decided_in_this_method": false}, "notes_on_the_results": {"notes": ["The remaining notes are on the crystal's structure and ground state.", "The magnetic order is undecided, since the lowest states are too close to rank with confidence."]}, "run_times": {"this_property": ["Our DFT code, r²SCAN single point with Bader charges (12 atoms, 576 k-points, spin-polarised): 3.6 min on 16 vCPUs (Intel Xeon)."]}}